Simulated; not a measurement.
{"formula": "Tl2NpI4Br2", "space_group": "C2/m", "property": "refractive index and optical absorption", "method": {"name": "r²SCAN+rVV10 by independent particles, moved to HSE06's gap, without excitons, local fields, phonons or spin–orbit coupling", "program": "dft", "known_error": "We have no test on magnets, and in our tests on 54 other crystals with direct gaps over 1.2 eV, it missed the refractive index measured below the gap by 3% on average."}, "notes": ["Spin–orbit coupling, which is left out, splits a partly filled f shell, and may change the gap and this spectrum markedly.", "The onsets share the error of HSE06's gap. We have no test on such magnets, and in our tests on four magnetic dioxides of actinides HSE06 missed the measured gap by 0.3 eV on average.", "The remaining notes are on the crystal's structure and ground state.", "A partly filled 5f shell has several states in r²SCAN, and a calculation can end in one that is up to 0.1 eV per atom above the lowest, with another gap and another ranking of the magnetic orders.", "The ground state's moments on neptunium are the spins alone, without the orbital moments that spin–orbit coupling brings. The real moments on neptunium, and their order, may be quite different, or they may vanish.", "r²SCAN puts the filled 5f levels of neptunium too high and the empty ones too low, so the real gap may be much wider than r²SCAN's, as it was by 1.5 to 2 eV in our tests of three dioxides.", "r²SCAN+rVV10 can choose the wrong magnetic order, or give one to a crystal that really has none."], "values": {"refractive_index_at_long_wavelengths": 2.2, "electronic_permittivity": 4.83, "refractive_index_at_589_nm": 2.35, "refractive_index_at_589_nm_by_polarisation": {"at 24° from a": 2.29, "nearly perpendicular to the ac plane": 2.35, "at 13° from c": 2.39}, "birefringence_at_long_wavelengths": 0.073, "birefringence_at_589_nm": 0.101, "abbe_number": null, "onset_of_direct_absorption_at_1_per_μm_eV": 2.45, "onset_above_band_gap_eV": 0.17, "onset_of_direct_absorption_at_10_per_μm_eV": 3.9, "direct_absorption_at_589_nm_per_μm": 0, "efficiency_of_an_ideal_solar_cell_0.5_μm_thick_by_direct_absorption_percent": 12.4}, "structure": {"cell": {"a": 13.29, "b": 8.123, "c": 8.151, "beta": 127.02}, "sites": [["Tl", "4i", 0.241, 0, 0.7387], ["Np", "2a", 0, 0, 0], ["I", "8j", 0.0487, 0.2565, 0.3036], ["Br", "4i", 0.2494, 0, 0.162]], "relaxed_in": "r²SCAN+rVV10", "starting_structure": "a calculated one from the Alexandria database"}, "ground_state": {"method": "r²SCAN+rVV10", "program": "dft", "energy_above_hull_meV_per_atom": 31, "magnetic_order": "antiferromagnetic"}, "notes_on_the_results": {"notes": ["Every transition is moved up by 0.87 eV, which makes the least direct gap 2.35 eV, as in HSE06. The band gap in HSE06 is 2.28 eV, and without phonons nothing is absorbed between the two.", "The transition across r²SCAN+rVV10's least direct gap is forbidden or nearly so: its Kane energy 2|p|²/m is under 0.01 eV. The first transition at that point whose mean Kane energy is 1 eV or more lies 2.07 eV higher.", "The polarisations' onsets lie close together: their spread, from where one reaches 1 per μm to where all do, is 0.02 eV.", "Up to 9 eV, the mean ε₂, smoothed by 0.1 eV, has peaks of 1.3 at 3.1 eV and 7.3 at 6.4 eV.", "The mean index rises by 0.1689 from 656 to 486 nm, for an Abbe number of 8.0, which doesn't count, since the crystal absorbs at or near those wavelengths.", "Sunlight (AM1.5G) offers 9.2 mA/cm² above the band gap of 2.28 eV, of which a film 500 nm thick on a mirror, with no reflection at its front, absorbs 6.8 by direct transitions. With only the radiative loss of a perfect absorber with that gap, a film's efficiency would be 12.4%.", "In a magnet one shift for all transitions is crude, and those within an ion's own shell, which colour many such crystals, are missing. With Tl and Np, spin–orbit coupling could lower the edge by anything from almost nothing to about 1.2 eV, and no value from this spectrum is corrected for that. If p, d or f levels of Tl, Np and I form a band edge, spin–orbit coupling mixes them, which can brighten a weak or forbidden transition, though not one that parity forbids. r²SCAN+rVV10 misplaces the f levels of Np, so the transitions from or to them are unreliable.", "The remaining notes are on the crystal's structure and ground state.", "The spins lie 7.8 Å or more apart and hardly couple, so they would be paramagnetic at all but the lowest temperatures."]}, "run_times": {"this_property": ["HSE06 single point with band energies, 2 runs (18 atoms, 12 k-points, bands at 7 k-points, spin-polarised): 12 to 17 min each on 32 vCPUs (Intel Xeon).", "PBEsol+U single point, 2 runs (18 atoms, 4 k-points, spin-polarised): 46 s to 5.5 min each on 4 vCPUs (Intel Xeon).", "PBEsol+U search for the lowest filling of the orbitals (18 atoms, 4 k-points, spin-polarised, light settings): 7.1 min on 4 vCPUs (Intel Xeon).", "r²SCAN+rVV10 single point with independent-particle optics, 2 runs (18 atoms, 64 k-points, spin-polarised): 16 min (1 k-point for the optics, 56 empty bands) and 2.2 h (142 empty bands, k·p interpolation between the k-points) on 16 vCPUs (Intel Xeon).", "Together these used 55 vCPU-hours."]}}